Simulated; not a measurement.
{"material": "rutile TiO₂ with 2 Pb for Ti and 2 O vacancies in 8 formula units, in the lowest arrangement found, stress-free", "wanted": "its energy against competing phases", "series": ["rutile TiO₂ with 2 M for Ti and 2 O vacancies in 8 formula units, in the lowest arrangement found, stress-free: M changes", "rutile TiO₂ with n times 1 Pb for Ti and 1 O vacancy, in the lowest arrangement found, stress-free: the share changes"], "method": "Plane-wave PAW DFT in VASP 6.6.1 (a patched build, r10 and r13), at 0 K and without spin, in a neutral periodic cell, Ti₆Pb₂O₁₄. It has a cutoff of 600 eV, mostly the GW potentials, a correction for Pulay stress, and 16 k-points, moved a quarter of a step off Γ. The learned potential PET-MAD relaxed all 96 distinct arrangements of the added and missing atoms. It then searched for distortions from 222 shaken starts, and PBEsol relaxed its lowest minimum. The arrangements had two searches, of which the second and longer favoured symmetric ones, and replaced the first only if PBEsol put it 3 meV per formula unit lower. As the cell repeats, its added Pb atoms form endless rows of sites under 4.7 Å apart. Each functional relaxed the atoms and the lattice itself, and went on downhill wherever a vibration at Γ was unstable, alone or with a strain, whose stiffness was taken from the learned potential. So only distortions with this cell's period were tried. Each other phase has its own search and relaxations, in a cell and on a k-mesh of its own. The α-PbO₂-type and brookite cells had no test of their vibrations in DFT. For the α-PbO₂-type cell, each functional relaxed PBEsol's lowest form and at least one other, which PBEsol put within 20 meV per formula unit of its lowest, or within 5 meV for each 1% less volume, and which was over 2% denser or the first search's lowest. Each kept its own lowest that was still that phase. In r²SCAN+rVV10 and the LDA the kept form came from a start that PBEsol had put higher. The other functionals then relaxed each such form too, and took it if it was lower and still that phase. For the brookite cell, each functional relaxed PBEsol's lowest form and at least one other, which PBEsol put within 20 meV per formula unit of its lowest, or within 5 meV for each 1% less volume, and which was over 2% denser or the first search's lowest. Each kept its own lowest that was still that phase. In r²SCAN+rVV10 and the LDA the kept form came from a start that PBEsol had put higher. The other functionals then relaxed each such form too, and took it if it was lower and still that phase. HSE06's energies are for the r²SCAN+rVV10 structures, as PBEsol's on a fine k-mesh plus the hybrid's change from it on a coarse one. For the α-PbO₂-type and brookite cells it has the lower of two: on the form that r²SCAN+rVV10 kept, and on that functional's relaxation of the one that PBEsol had chosen.", "definitions": "A formula unit is that of the undoped host, TiO₂, with its share of any added or missing atoms. Energies have no zero-point or thermal part, and no surfaces. A cell's framework is the bonds of the cations on Ti's sites, up to 1.3 times each one's mean length. The cell counts as its phase while it keeps most of the ideal framework's bonds, gains few others, and keeps roughly its shape, so it may be tilted, distorted, or rebuilt around a dopant. Coordinations are Hoppe's effective ones.", "known_errors": ["Against measurements, where the first method is judged by marks that were set beforehand.", "The enthalpy from undoped rutile to anatase, brookite and α-PbO₂-type TiO₂, in r²SCAN+rVV10, PBEsol, the LDA and HSE06: 3 changes are off by 169%, 287%, 240% and 305% of their mean size (mark 50%); the sign is right in 0, 0, 0 and 0 of 3 (mark 100%). That misses.", "Every method here puts undoped anatase, brookite and α-PbO₂-type TiO₂ below rutile, though all three are measured to lie above it.", "In four cases, finer k-meshes moved these energies by up to 1.5 meV per formula unit (6% of that difference), and HSE06's by up to 4 meV (1% of that one).", "A doped cell is one arrangement, and not an average over them. So the arrangement, and the cell's shape, can decide the sign of a change, and of a trend with the share.", "The learned potential slightly favours polar forms. Of the first 135 cells that were searched again from another seed, two ended lower, by 1 and 4 meV per formula unit. "], "doubts": ["Some of these results are doubtful; see the notes after them."], "the anatase phase's energy over the rutile one's, in meV per formula unit": {"PBEsol": -140.0, "LDA": -67.7, "methods_agree_on_the_sign": "yes"}, "the α-PbO₂-type phase's energy over the rutile one's, in meV per formula unit": {"r²SCAN+rVV10": -47.3, "PBEsol": -52.5, "LDA": -55.5, "HSE06": -70.6, "methods_agree_on_the_sign": "yes"}, "the brookite phase's energy over the rutile one's, in meV per formula unit": {"r²SCAN+rVV10": -110.2, "PBEsol": -125.0, "LDA": -119.3, "HSE06": -161.7, "methods_agree_on_the_sign": "yes"}, "changes": {"from": "rutile TiO₂, stress-free", "the anatase phase's energy over the rutile one's, in meV per formula unit": {"PBEsol": -77.2, "LDA": -33.1, "methods_agree_on_the_sign": "yes"}, "the α-PbO₂-type phase's energy over the rutile one's, in meV per formula unit": {"r²SCAN+rVV10": -20.7, "PBEsol": -30.1, "LDA": -27.0, "HSE06": -64.4, "methods_agree_on_the_sign": "yes"}, "the brookite phase's energy over the rutile one's, in meV per formula unit": {"r²SCAN+rVV10": -94.5, "PBEsol": -83.7, "LDA": -87.9, "HSE06": -120.9, "methods_agree_on_the_sign": "yes"}}, "each_phase_in_r²SCAN+rVV10": {"rutile": {"space_group": "Cm", "a_b_c_A": [4.634, 4.634, 3.04], "volume_per_formula_unit_A3": 32.59, "mean_bond_A_and_coordination": {"Ti": [1.914, 4.9], "Pb": [2.385, 4.4]}, "framework's_bonds": {"ideal": 42, "lost": 1, "new": 5}, "largest_shift_from_an_ideal_site_A": 1.42, "HSE06_gap_eV": 3.33}, "anatase": {"no_value": {"r²SCAN+rVV10": "In r²SCAN+rVV10 it relaxed into another structure. Its framework lost 0 of its 42 bonds and gained 10, and its cell stretched 23% more one way than another.", "HSE06": "In r²SCAN+rVV10 it relaxed into another structure. Its framework lost 0 of its 42 bonds and gained 10, and its cell stretched 23% more one way than another."}}, "α-PbO₂-type": {"space_group": "P2_1", "a_b_c_A": [4.628, 5.597, 5.011], "volume_per_formula_unit_A3": 32.45, "mean_bond_A_and_coordination": {"Ti": [1.919, 5.0], "Pb": [2.314, 4.0]}, "framework's_bonds": {"ideal": 42, "lost": 0, "new": 4}, "largest_shift_from_an_ideal_site_A": 0.45, "HSE06_gap_eV": 2.96}, "brookite": {"space_group": "P2_1", "a_b_c_A": [9.508, 5.347, 5.199], "volume_per_formula_unit_A3": 32.98, "mean_bond_A_and_coordination": {"Pb": [2.334, 3.7], "Ti": [1.927, 5.3]}, "framework's_bonds": {"ideal": 42, "lost": 2, "new": 4}, "largest_shift_from_an_ideal_site_A": 0.8, "HSE06_gap_eV": 3.82}}, "notes_on_the_results": {"doubts": ["From some starts the learned potential relaxed the rutile cell into another structure, which it put about 109 meV per formula unit lower, so that cell is probably only metastable.", "The rutile cell is partly rebuilt, since its framework has 5 bonds that the ideal phase lacks.", "From some starts the learned potential relaxed the anatase cell into another structure, which it put about 95 meV per formula unit lower, so that cell is probably only metastable.", "The α-PbO₂-type cell ends in another form in PBEsol than in r²SCAN+rVV10 and the LDA, so their values are for different structures, in which some distances differ by about 1.4 Å or more, even at one volume.", "From one start PBEsol relaxed the α-PbO₂-type cell into another structure, 82 meV per formula unit lower.", "From some starts the learned potential relaxed the α-PbO₂-type cell into another structure, which it put about 114 meV per formula unit lower, so that cell is probably only metastable.", "The α-PbO₂-type cell is partly rebuilt, since in r²SCAN+rVV10 and the LDA its framework has 4 bonds that the ideal phase lacks.", "The α-PbO₂-type cell is partly rebuilt, since in PBEsol its framework has 5 bonds that the ideal phase lacks.", "The functionals end in different forms of the α-PbO₂-type cell, whose framework's bonds number 46 in r²SCAN+rVV10, 43 in PBEsol and 46 in the LDA.", "The brookite cell ends in another form in PBEsol than in r²SCAN+rVV10 and the LDA, so their values are for different structures, in which some distances differ by about 0.9 Å or more, even at one volume.", "From some starts the learned potential relaxed the brookite cell into another structure, which it put about 35 meV per formula unit lower, so that cell is probably only metastable.", "The brookite cell is partly rebuilt, since in r²SCAN+rVV10, PBEsol and the LDA its framework has 4 bonds that the ideal phase lacks.", "HSE06's energy for the α-PbO₂-type cell isn't for the form that r²SCAN+rVV10 kept, but for another of that functional's relaxed forms, which HSE06 puts 19 meV per formula unit lower.", "HSE06's energy for the brookite cell isn't for the form that r²SCAN+rVV10 kept, but for another of that functional's relaxed forms, which HSE06 puts 32 meV per formula unit lower."]}, "run_times": ["a search with the learned potential PET-MAD, 4 runs (22 atoms): 239 to 436 s each on 16 vCPUs (AMD EPYC).", "a search with the learned potential PET-MAD, 4 runs (22 atoms): 227 to 515 s each on 32 vCPUs (AMD EPYC).", "PBEsol relaxation in VASP, 22 runs (22 atoms): 69 to 1,238 s each on 16 vCPUs (AMD EPYC, Intel Xeon).", "PBEsol forces on displaced atoms in VASP, 9 runs (22 atoms): 890 to 1,724 s each on 16 vCPUs (AMD EPYC, Intel Xeon).", "r²SCAN+rVV10 relaxation in VASP, 13 runs (22 atoms): 314 to 1,434 s each on 16 vCPUs (AMD EPYC, Intel Xeon).", "PBEsol permittivity and Born charges by perturbation theory in VASP, 3 runs (22 atoms): 779 to 1,583 s each on 16 vCPUs (AMD EPYC).", "r²SCAN+rVV10 forces on displaced atoms in VASP, 4 runs (22 atoms): 968 to 1,276 s each on 16 vCPUs (AMD EPYC, Intel Xeon).", "LDA relaxation in VASP, 10 runs (22 atoms): 72 to 415 s each on 16 vCPUs (AMD EPYC, Intel Xeon).", "LDA forces on displaced atoms in VASP, 4 runs (22 atoms): 108 to 750 s each on 16 vCPUs (AMD EPYC, Intel Xeon).", "r²SCAN+rVV10 relaxation under constant forces in VASP, 2 runs (22 atoms): 1,115 to 1,681 s each on 16 vCPUs (AMD EPYC, Intel Xeon).", "r²SCAN+rVV10 levels on a fine mesh in VASP (22 atoms): 473 s on 16 vCPUs (Intel Xeon).", "PBEsol relaxation under constant forces in VASP, 2 runs (22 atoms): 178 to 319 s each on 16 vCPUs (AMD EPYC, Intel Xeon).", "PBEsol levels on a fine mesh in VASP, 6 runs (22 atoms): 177 to 315 s each on 16 vCPUs (AMD EPYC, Intel Xeon).", "LDA permittivity and Born charges by perturbation theory in VASP (22 atoms): 1,414 s on 16 vCPUs (AMD EPYC).", "LDA relaxation under constant forces in VASP, 2 runs (22 atoms): 245 to 380 s each on 16 vCPUs (AMD EPYC).", "LDA levels on a fine mesh in VASP (22 atoms): 325 s on 16 vCPUs (AMD EPYC).", "HSE06 single point in VASP, 5 runs (22 atoms): 406 to 741 s each on 32 vCPUs (AMD EPYC, Intel Xeon).", "dielectric-dependent hybrid single point in VASP (22 atoms): 641 s on 32 vCPUs (AMD EPYC).", "a relaxation with the learned potential PET-MAD, 4 runs (22 atoms): 50 to 65 s each on 8 vCPUs (AMD EPYC)."]}